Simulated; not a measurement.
{"step": "CO2* → CO* + O*", "face": "NiSi(010)", "about": "Part of a network of reactions for the thermal atomic layer deposition of NiSi on itself. The slab was cut from the crystal at rev-vdW-DF2's lattice (a = 5.156, b = 3.364, c = 5.600 Å), and is 6.7 Å thick, with its lowest 40% of atoms held and Ni and Si outermost. In rev-vdW-DF2 its surface energy is 16% above that of the lowest face that was tried, (111), at chemical potentials midway between those of the film's equilibria with its two neighbouring solids. In rev-vdW-DF2's tests of this slab with Cl, CO and an adatom, a finer k-mesh than the energies' moved an energy of adsorption by up to 0.01 eV (0.9%), a wider cell (where the site was the same) by 0.05 eV (3.9%), and more held layers by 0.03 eV (2.3%), where the percentages are of those energies' mean size. Large adsorbates in the wide cell also shift the top atoms sideways, by up to 0.5 Å, which those tests don't cover. ", "method": "Plane-wave PAW DFT in our DFT code. rev-vdW-DF2 made the structures and vibrations, from starts that learned potentials proposed, and r²SCAN+rVV10, optB88-vdW and RPBE are single points on those structures. optB88-vdW is close kin to rev-vdW-DF2, so their agreement shows little, and RPBE has no dispersion, so it binds large fragments too weakly. A star marks what is adsorbed. Each fragment is alone in its cell on a clean face, where a film that grows is crowded and rough. Energies are electronic, with no zero-point energy unless they say so. The slab is Ni40Si40, with its lowest 32 atoms held, in a cell of 1.16 nm² by 22.5 Å, with a dipole correction. Its k-mesh is 2×2 shifted for structures and 3×3 shifted for energies, which are extrapolated from a Gaussian smearing of 0.2 eV. Each energy had a search for lower electronic states. rev-vdW-DF2's also tested for a magnet, and the other methods have spin only where it found one. Wavenumbers are with the slab held still, so by the reduced mass the stretch of a bond to one of its atoms is too low, by up to about half where that atom is much the lighter. Reactants and products are each at their lowest found, and apart, from runs that aren't among those timed here. Free molecules and solids were relaxed in rev-vdW-DF2 too, in cells and meshes of their own, and each method has one cutoff for them and the slab. Atoms count as bonded within 1.22 times the sum of their covalent radii plus 0.1 Å, and hollows of different stacking aren't told apart.", "search": "The learned potential PET-MAD began 18 scans and 40 guesses with the bonds half made, and refined the lowest, which it also tried at 24 other places. Another learned potential climbed from 32 copies of the lowest tops. DFT tried 3 of the lowest paths, and a lower one may exist. Moves between sites and conformers are taken to be faster than the step. One calculator jumped between all these structures, which is the likely cause of any warning on its trajectory's energy.", "known_errors": ["Against 15 barriers of small molecules on Ru, Rh, Ir and NiAl, derived from measurements (three are those of functionals that match molecular beams, one of them RPBE), the mean absolute error was 0.41 eV (46% of the mean size) in rev-vdW-DF2, 0.50 (55%) in r²SCAN+rVV10, 0.35 (39%) in optB88-vdW and 0.16 (18%) in RPBE. On average rev-vdW-DF2 put the 7 from the gas 0.56 eV (77%) too low, the 5 splittings on the surface 0.29 eV (31%) too low and the 3 recombinations 0.28 eV (22%) too high. In rev-vdW-DF2, 29 differences between them of over 0.2 eV (0.87 on average) were 58% off, and 86% had the right sign. So rev-vdW-DF2 missed our pass mark (0.2 eV and 25%, with differences under 50% off and 85% right in sign). RPBE met it. Trends between faces are barely tested. No measured case had a halogen, a precursor or a large ligand, or was on Mo or a silicide.", "A random 162 steps were searched again on PET-MAD alone, about three times as hard and from another seed. In rev-vdW-DF2 its top was over 0.1 eV lower (about 14% of a typical barrier) in 24, and that much higher in 11. Only 10 of the lower ones were converged saddles that lead to the products, and those were at most 0.5 eV lower.", "As a test of the program alone, VASP made r²SCAN+rVV10 single points on the same structures for 1099 steps of smaller fragments without spin. Its barriers differed from our DFT code's by a mean 0.004 eV (0.6% of their mean size), and by at most 0.03."], "outcome": "The top is a saddle that was converged on DFT's forces, with a negative curvature along its mode. DFT relaxations from its two sides gave the structures before and after it. Those could stop at 0.05 eV/Å, so either may be a shelf and no true minimum.", "top_above_the_reactants_eV": {"rev-vdW-DF2": 0.53, "r²SCAN+rVV10": 0.64, "optB88-vdW": 0.49, "RPBE": 0.6, "range": "0.15 eV, 27% of their mean size (0.15 eV without RPBE)"}, "top_above_the_free_molecule_eV": {"rev-vdW-DF2": -0.49, "r²SCAN+rVV10": -0.67, "optB88-vdW": -0.57, "RPBE": 0.21, "range": "0.88 eV, 181% of their mean size (0.18 eV without RPBE)", "signs": "differ, but only by RPBE's"}, "reaction_energy_eV": {"rev-vdW-DF2": -0.67, "r²SCAN+rVV10": -0.62, "optB88-vdW": -0.74, "RPBE": -0.66, "range": "0.12 eV, 18% of their mean size (0.12 eV without RPBE)", "signs": "agree"}, "rates": {"about": "By transition-state theory, at kT/h over the highest in free energy of the top and the two sides, with no tunnelling, diffusion or count of equivalent paths. Where two fragments meet, a constant is per site, and is to be multiplied by both coverages. The adsorbate's atoms vibrate harmonically on a rigid slab, with imaginary modes and those under 50 cm⁻¹ raised to that, which understates the entropy of what is loosely bound.", "°C": [200, 300, 400], "forward": {"rev-vdW-DF2_zero_point_change_to_the_top_eV": -0.05, "rev-vdW-DF2_prefactor_over_the_top_at_300_°C_per_s": "1.3e+13", "log10_rate_constant_per_s": {"rev-vdW-DF2": [7.9, 8.9, 9.6], "r²SCAN+rVV10": [6.7, 7.9, 8.7], "optB88-vdW": [8.3, 9.2, 9.9], "RPBE": [7.2, 8.3, 9.1], "range": [1.6, 1.3, 1.2], "range_without_RPBE": [1.6, 1.3, 1.2]}}, "backward": {"rev-vdW-DF2_zero_point_change_to_the_top_eV": -0.02, "rev-vdW-DF2_prefactor_over_the_top_at_300_°C_per_s": "3.6e+12", "log10_rate_constant_per_s": {"rev-vdW-DF2": [-0.1, 2.1, 3.7], "r²SCAN+rVV10": [-0.8, 1.6, 3.2], "optB88-vdW": [-0.4, 1.9, 3.5], "RPBE": [-0.7, 1.6, 3.3], "range": [0.7, 0.5, 0.5], "range_without_RPBE": [0.7, 0.5, 0.5]}}, "from_the_gas": {"about": "Of an ideal gas that is trapped at every collision, and then either leaves or takes this step, on 15 sites a nm².", "collisions_per_site_and_s_at_10_Pa": [12000.0, 11000.0, 10000.0], "log10_chance_per_collision": {"rev-vdW-DF2": [0.0, 0.0, 0.0], "r²SCAN+rVV10": [0.0, 0.0, 0.0], "optB88-vdW": [0.0, 0.0, 0.0], "RPBE": [-5.0, -4.5, -4.2], "range": [5.0, 4.5, 4.2], "range_without_RPBE": [0.0, 0.0, 0.0]}}}, "in_rev-vdW-DF2": {"apart": {"CO2*": "O to 1 Si; C to 1 Si", "CO*": "C to 1 Ni", "O*": "O to 2 Si"}, "along_the_path": {"before": {"eV_against_the_top_on_the_structures_mesh": -0.29, "parting_C2–O3_Å": 1.37, "bonded": "C to 1 Ni; O to 1 Si"}, "top": {"eV_against_the_top_on_the_structures_mesh": 0.0, "parting_C2–O3_Å": 1.83, "bonded": "C to 1 Ni; O to 1 Si"}, "after": {"eV_against_the_top_on_the_structures_mesh": -1.32, "parting_C2–O3_Å": 3.0, "bonded": "C to 1 Ni; O to 2 Si"}}, "at_the_top": {"bonds_to_the_slab_Å": {"C2–Ni(s)": [1.9], "O3–Si(s)": [1.61]}, "own_bonds_Å": {"O1–C2": 1.16}, "bader_charge_e": -1.36, "bader_charges_e": {"O1": -1.11, "C2": 1.05, "O3": -1.29}, "work_function_eV": {"clean": 5.01, "with_it": 5.54}, "d_band_centre_of_the_bonded_atoms_when_clean_eV": -1.77, "largest_move_of_a_slab_atom_Å": 0.2, "wavenumbers_cm-1": "241i 63 107 219 272 413 442 749 1912", "structure_Å": "O1 0.00 0.00 2.81; C2 -0.19 -0.29 1.70; O3 -2.00 -0.43 1.44; Ni(s) 0.70 -0.78 0.11; Si(s) -2.79 0.03 0.11"}}, "notes": ["No barrier was sought between the gas and its adsorbed state."], "run_times": ["a search for a fragment's poses with the learned potential PET-MAD (83 atoms): 371 s on 16 vCPUs (Intel Xeon).", "a search for a step's saddles with the learned potential PET-MAD (83 atoms): 1,414 s on 16 vCPUs (Intel Xeon).", "rev-vdW-DF2 search for a saddle and its ends in our DFT code, with the learned potential PET-MAD choosing the steps (83 atoms): 3,221 s on 16 vCPUs (Intel Xeon).", "rev-vdW-DF2 relaxation of a slab in our DFT code (80 atoms): 40 s on 16 vCPUs (Intel Xeon).", "rev-vdW-DF2 single point on a slab in our DFT code, with a search for lower electronic states, 3 runs (80 to 83 atoms): 25 to 549 s each on 16 vCPUs (AMD EPYC, Intel Xeon).", "r²SCAN+rVV10 single point on a slab in our DFT code, with a search for lower electronic states, 2 runs (80 to 83 atoms): 136 to 243 s each on 16 vCPUs (AMD EPYC, Intel Xeon).", "optB88-vdW single point on a slab in our DFT code, with a search for lower electronic states, 2 runs (80 to 83 atoms): 48 to 58 s each on 16 vCPUs (AMD EPYC, Intel Xeon).", "RPBE single point on a slab in our DFT code, with a search for lower electronic states, 2 runs (80 to 83 atoms): 27 to 28 s each on 16 vCPUs (AMD EPYC).", "searches for saddles and their ends with a learned potential, and not DFT (83 atoms): 16 s on one shared H100.", "rev-vdW-DF2 force constants of an adsorbate by finite differences in our DFT code (83 atoms): 484 s on 16 vCPUs (Intel Xeon)."]}